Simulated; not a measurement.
{"formula": "CrTa2F12", "space_group": "P-1", "property": "electric field gradients and quadrupole couplings", "method": {"name": "r²SCAN+U+rVV10 (U = 1 eV on Cr)", "program": "dft", "known_error": "In our tests on 74 crystals, none a known magnet or with a U, 83 quadrupole couplings lay typically 10% from the measured ones, but small ones can be far off, and in four salts with nearly degenerate d orbitals Fe's Mössbauer splittings were mostly 1.6 to 3 times too large."}, "notes": ["The gradients are for atoms at rest. Vzz is the tensor's principal value of largest size. A coupling is the size of eQVzz/h, for the isotope's tabulated quadrupole moment Q (Stone, IAEA, INDC(NDS)-0833, 2021). A site's number counts its element's sites in the structure's order.", "Spin–orbit coupling is left out, which can move the gradients at and beside Ta. In our tests it moved some heavy elements' by next to nothing, and Bi's in Bi₂Se₃ by over half.", "The gradients are those of the magnetic state, whose order, uneven filling of the orbitals or slight distortion can give a site a gradient or an asymmetry that the structure's symmetry forbids. Where it makes a site's atoms differ, the largest is given. An NQR line leaves out the hyperfine field of that order, which would split it.", "The remaining notes are on the crystal's structure and ground state.", "In our tests on five chlorides and bromides, the gap in r²SCAN with a U was up to 1.5 eV too narrow. We have tested no fluoride, whose gap may be several eV too narrow.", "r²SCAN+U+rVV10 can choose the wrong magnetic order, or give one to a crystal that really has none."], "caution": "The crystal's structure or ground state is in some doubt; see the notes after the results.", "values": {"sites": {"Cr": {"Vzz_1e21_V_per_m2": -7.7, "asymmetry": 0.07, "Vzz_axis": "at 88° to its shortest bond (to F)", "isotope": "53Cr", "quadrupole_coupling_size_MHz": 27.9, "highest_NQR_line_MHz": 14.0}, "Ta": {"Vzz_1e21_V_per_m2": -11.9, "asymmetry": 0.41, "isotope": "181Ta", "quadrupole_coupling_size_MHz": 910, "highest_NQR_line_MHz": 192}, "F1": {"Vzz_1e21_V_per_m2": 8.9, "asymmetry": 0.25}, "F2": {"Vzz_1e21_V_per_m2": 3.95, "asymmetry": 0.16}, "F3": {"Vzz_1e21_V_per_m2": 3.76, "asymmetry": 0.1}, "F4": {"Vzz_1e21_V_per_m2": 8.73, "asymmetry": 0.12}, "F5": {"Vzz_1e21_V_per_m2": 3.27, "asymmetry": 0.21}, "F6": {"Vzz_1e21_V_per_m2": 5.95, "asymmetry": 0.18}}}, "structure": {"cell": {"a": 4.976, "b": 5.408, "c": 8.774, "alpha": 75.84, "beta": 87.84, "gamma": 63.07}, "sites": [["Cr", "1a", 0, 0, 0], ["Ta", "2i", 0.2239, 0.5175, 0.7232], ["F", "2i", 0.1891, 0.2595, 0.9237], ["F", "2i", 0.191, 0.2542, 0.2793], ["F", "2i", 0.1922, 0.2688, 0.6215], ["F", "2i", 0.2532, 0.7405, 0.8675], ["F", "2i", 0.2884, 0.746, 0.5475], ["F", "2i", 0.3514, 0.7116, 0.2144]], "relaxed_in": "r²SCAN+U+rVV10 (U = 1 eV on Cr)", "starting_structure": "a guess, made by putting other elements into another crystal's structure, and relaxing or resizing it with learned potentials"}, "ground_state": {"method": "r²SCAN+U+rVV10", "program": "dft", "energy_above_hull_meV_per_atom": 0, "magnetic_order": "ferromagnetic", "kind_of_order_is_decided_in_this_method": false}, "notes_on_the_results": {"notes": ["By Löwdin's projections, Cr's d orbitals hold 4.35 electrons, and dxy + dx²−y² − (dxz + dyz)/2 − dz² is −0.74, with z along the axis of Vzz. These counts move charge from anions to cations, so they compare only between sites with like neighbours, and to about 0.03 electron. A positive imbalance makes Vzz more positive, but uneven p orbitals, which aren't counted, often outweigh it.", "The remaining notes are on the crystal's structure and ground state.", "The lowest calculated mixture of competing phases rests on the fitted energy of Cr, with which that metal's compounds are usually off by 0.1 eV for each of its atoms, and seldom by over 0.3. Alloys and other metal-rich compounds of Cr are left out in r²SCAN+U+rVV10, and one of them might lower the mixture.", "The magnetic order is undecided, since the lowest states are too close to rank with confidence.", "The electrons with a U may settle in several states, and this is the lowest that a search found in this cell."]}, "run_times": {"this_property": ["r²SCAN+U+rVV10 single point with electric field gradients (15 atoms, 216 k-points, spin-polarised): 40 s on 16 vCPUs (AMD EPYC).", "r²SCAN+U+rVV10 single point (15 atoms, 216 k-points, spin-polarised): 29 s on 16 vCPUs (AMD EPYC).", "Together these used 18 vCPU-minutes."]}}